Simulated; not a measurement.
{"formula": "Tl2TeI6", "space_group": "P2_1/c", "property": "an insulator's quasiparticle gap, with spin–orbit coupling", "method": {"name": "G₀W₀ with spin–orbit coupling, starting from the crystal as relaxed in r²SCAN+rVV10", "program": "dft", "run_in": "G₀W₀ with spin–orbit coupling", "as_run": ["G₀W₀ from r²SCAN, by the DFT code, on the structure that r²SCAN+rVV10 relaxed in the DFT code, with the screening's full dependence on frequency and without phonons. Each band edge is then moved as spin–orbit coupling moves it in r²SCAN."], "by_quantity": ["band gap, least direct gap: G₀W₀ from r²SCAN, plus r²SCAN's shift by spin–orbit coupling"], "in_general": "One step of many-body perturbation theory corrects the band edges, usually r²SCAN's. With elements beyond Ni, each then moves as spin–orbit coupling moves it in r²SCAN. Excitons and phonons are left out. On 23 heavy-atom crystals it missed measured gaps by 0.2 eV on average and 0.9 at worst, mostly too wide. Beyond those, CsF's was 0.8 too narrow. Copper's filled d levels make gaps about 1 eV too narrow, probably partly because our basis is incomplete. The DFT code calculates the quasiparticle levels, and r²SCAN's with and without the coupling. Our own scripts extrapolate the first in plane waves and k-points, interpolate them onto the crystal's denser bands, and add the coupling's effect.", "caveats": ["No parameter was fitted to measurement, but r²SCAN is G₀W₀'s usual start here because it came nearest to measured gaps in tests, which may have included this crystal."]}, "notes": ["G₀W₀ from r²SCAN, by the DFT code, on the structure that r²SCAN+rVV10 relaxed in the DFT code, with the screening's full dependence on frequency and without phonons. Each band edge is then moved as spin–orbit coupling moves it in r²SCAN."], "caution": "Some of these results are doubtful; see the notes after them.", "structure": {"cell": {"a": 7.682, "b": 8.34, "c": 13.541, "beta": 123.75}, "sites": [["Tl", "4e", 0.2903, 0.096, 0.753], ["Te", "2a", 0, 0, 0], ["I", "4e", 0.1619, 0.0061, 0.2553], ["I", "4e", 0.2266, 0.6947, 0.0394], ["I", "4e", 0.3616, 0.1917, 0.0443]], "relaxed_in": "r²SCAN+rVV10", "starting_structure": "a measured one from the Crystallography Open Database"}, "values": {"band_gap_by_G₀W₀_plus_r²SCAN's_shift_by_spin–orbit_coupling_in_eV": 2.23, "least_direct_gap_by_G₀W₀_plus_r²SCAN's_shift_by_spin–orbit_coupling_in_eV": 2.29, "excess_of_the_least_direct_gap_over_the_band_gap_by_G₀W₀_plus_r²SCAN's_shift_by_spin–orbit_coupling_in_eV": 0.07}, "notes_on_the_results": {"notes": ["Band gap in G₀W₀, with spin–orbit coupling: 2.23 eV, indirect, from a point near k = (0.06, 0.17, −0.25) to the zone-boundary point k = (0.5, 0, 0). The least direct gap is 2.29 eV, at Γ. Here k is in the reciprocal axes of the conventional cell. Without the coupling the band gap is 2.43 eV. The steps and the error that follow are of that gap.", "In r²SCAN without rVV10, G₀W₀'s two edge states lie 1.70 eV apart. With bare exact exchange in place of r²SCAN's exchange and correlation they would lie 6.6 eV apart, so screening takes back 4.1 eV. The quasiparticles' weights Z are 0.75 at the top and 0.77 at the bottom.", "Convergence: 8 k-points, with the screening and the empty bands cut off at 100 eV, give an unconverged 2.45 eV. Extrapolating the mesh, from 4 and 8 points, changes that by −0.02 eV. Extrapolating the basis, by runs with harder PAW files and cutoffs of up to 260 eV on a coarser mesh, and by a remainder that is fitted to higher cutoffs in small cells, changes it by 0.00 eV. An edge lies between the mesh's points, where the correction is interpolated. The numerical error is about ±0.06 eV, mostly from the basis."], "on_the_method": {"caveats": ["An edge lies between the mesh's points, where the correction is interpolated. The numerical error is about ±0.06 eV, mostly from the basis."], "uncertainty_of_the_calculation": {"band gap": "0.06 eV"}}}, "run_times": {"this_calculation": ["G₀W₀@r²SCAN quasiparticle energies with their ground state, 2 runs (18 atoms): 26 s (4 k-points, 1,782 bands, 100 eV screening cutoff) and 92 s (1 k-point, 3,632 bands, 165 eV screening cutoff) on 16 vCPUs.", "G₀W₀@r²SCAN quasiparticle energies with their ground state, 2 runs (18 atoms): 29 s (8 k-points, 1,782 bands, 100 eV screening cutoff) and 2.4 min (1 k-point, 7,027 bands, 260 eV screening cutoff) on 60 vCPUs (AMD EPYC).", "G₀W₀@r²SCAN quasiparticle energies with their ground state, 2 runs (18 atoms, 1 k-point): 36 s (1,782 bands, 100 eV screening cutoff) and 63 s (1,922 bands, 105 eV screening cutoff) on 4 vCPUs (AMD EPYC).", "r²SCAN+rVV10 single point with band energies, 2 runs (18 atoms, 18 k-points, bands at 2 k-points): 20 to 29 s each on 4 vCPUs.", "r²SCAN single point (18 atoms, 18 k-points): 16 s on 4 vCPUs (AMD EPYC).", "r²SCAN single point (18 atoms, 60 k-points): 14 s on 16 vCPUs (Intel Xeon).", "r²SCAN single point with band energies, 3 runs (18 atoms, 18 k-points): from 14 s (bands at 17 k-points) to 21 s (bands at 64 k-points) on 16 vCPUs, summing to 52 s.", "r²SCAN single point with band energies (18 atoms, 18 k-points, bands at 2 k-points): 28 s on 4 vCPUs (Intel Xeon).", "r²SCAN+SOC single point with band energies (18 atoms, 18 k-points, with a search for the band edges over many further k-points): 1.9 min on 16 vCPUs (Intel Xeon).", "Together these used 4.4 vCPU-hours."]}}